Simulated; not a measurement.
{"formula": "Ta3Si", "space_group": "P4_2/n", "property": "electron–phonon coupling and superconductivity", "method": {"name": "Harmonic phonons and their coupling to the electrons by linear response in PBEsol, without spin–orbit coupling, and then the isotropic Eliashberg equations, with an assumed μ* of 0.13, the conventional value (arXiv:cond-mat/9604124), which we take at the phonons' root mean square energy", "program": "dft", "known_error": "In our tests on 33 superconductors, which were without spin–orbit coupling, it missed the measured transition temperatures by a factor of about two on average, and 19 values of λ that are inferred from experiment by a factor of 1.4."}, "notes": ["The mesh of phonons stands for a supercell 14 Å wide. The electrons' smearing of 0.4 eV, with which the phonons were calculated, can hide a weak charge-density wave. For the sums over the Fermi surface, the phonons and their coupling were interpolated onto a much denser mesh.", "The anisotropic transition temperature is from equations that let the gap vary over the Fermi surface, and follow the density of states away from the Fermi level.", "Spin–orbit coupling is left out, which may matter with Ta.", "A transition temperature of zero means that none was found down to 0.1 K.", "It's in PBEsol since the DFT code's linear response in r²SCAN, as we've set it up, could have outlasted the time that we give a run."], "caution": "Some of these results are doubtful; see the notes after them.", "structure": {"origin_choice": 2, "cell": {"a": 10.168, "c": 5.194}, "sites": [["Ta", "8g", 0.0364, 0.563, 0.2357], ["Ta", "8g", 0.104, 0.2312, 0.0244], ["Ta", "8g", 0.1495, 0.6641, 0.7188], ["Si", "8g", 0.045, 0.2194, 0.5308]], "relaxed_in": "r²SCAN", "starting_structure": "a calculated one from the Materials Project"}, "values": {"electron_phonon_coupling_lambda": 0.35, "lambda_by_the_element_that_moves": {"Ta": 0.33, "Si": 0.03}, "three_lowest_branches_share_of_lambda_percent": 8, "most_strongly_coupled_share_of_the_zone_that_gives_half_of_lambda_percent": 47, "superconducting_temperature_K": 0.0, "superconducting_temperature_at_other_mu_star_K": {"0.10": 0.3, "0.16": 0}, "superconducting_temperature_anisotropic_K": 0.11, "sommerfeld_coefficient_with_phonon_enhancement_mJ_per_K2_per_mol_of_formula_units": 7.1, "states_of_both_spins_at_fermi_level_per_eV_per_atom": 0.55, "plasma_energy_eV": 1.7, "root_mean_square_fermi_speed_1e6_m_per_s": 0.18, "coupling_weighted_logarithmic_mean_phonon_energy_meV": 15, "coupling_weighted_root_mean_square_phonon_energy_meV": 18, "lambda_times_mean_square_phonon_energy_meV2": 120, "phonon_energy_below_which_half_of_lambda_lies_meV": 14, "highest_phonon_energy_meV": 53}, "measured": ["Measured on Ta3Si (A15, Pm-3n): superconducting temperature 8.6 K (made by explosive compression)."], "ground_state": {"method": "r²SCAN", "program": "dft", "energy_above_hull_meV_per_atom": 0, "magnetic_order": "none"}, "notes_on_the_results": {"notes": ["The values aren't for the structure given, but for the one to which it relaxes again in PBEsol, where its volume is 1.5% smaller.", "With an eighth of the points on the mesh for the Fermi surface, λ comes out 2% lower. The full mesh's density of states is within 3% of the converged one. The phonons' own mesh wasn't refined. At q = (0.5, 0, 0), q = (0.5, 0, 0.5), q = (0.5, 0.5, 0) and q = (0.5, 0.5, 0.5) in the reciprocal axes of the cell that is given, where a distortion would double the primitive cell, the phonons are merely interpolated, so an instability there could be missed.", "The remaining notes are on the crystal's structure and ground state.", "Learned potentials relaxed some other structures of this formula and put them higher, and DFT didn't calculate them, so one may still be lower."]}, "run_times": {"this_property": ["PBEsol single point (32 atoms, 24 k-points): 15 s on 4 vCPUs (Intel Xeon).", "PBEsol single point (32 atoms, 160 k-points): 24 s on 16 vCPUs (Intel Xeon).", "PBEsol relaxation (32 atoms, 72 k-points, 7 steps): 10 s on 16 vCPUs (AMD EPYC).", "PBEsol DFPT electron–phonon coupling with its ground state, Boltzmann resistivity and Eliashberg equations (32 atoms, 32 k-points, 4-point q-mesh, 864-point fine k- and q-mesh): 2.1 h on 60 vCPUs (AMD EPYC).", "Together these used 125 vCPU-hours."]}}